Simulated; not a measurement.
{"formula": "SrPdZn2Sn", "space_group": "Imm2", "property": "Bader charges", "method": {"name": "r²SCAN, with Bader's analysis of the density", "program": "our DFT code", "known_error": "In our tests on over 100 crystals, our DFT code's and VASP's mean charges of an element differed by 0.01 e in the median, and by about 0.3 e at most, in perchlorates, where our DFT code's match a calculation with all the electrons."}, "notes": ["Sites are numbered by element in the order of the structure's list, and are given only where an element's atoms differ by 0.05 e or more.", "A Bader charge is not an oxidation state: in a salt it's usually smaller, and in an alloy it also counts how the atoms share the space.", "Our own script averages the atoms' charges, and gives any maximum of the density on a bond between two like atoms of a non-metal or metalloid to those atoms.", "Electrons between the atoms, as in an electride, count as an atom's unless the density has a maximum there.", "The values leave out spin–orbit coupling."], "values": {"mean_charges_e": {"Sr": 1.42, "Pd": -0.8, "Zn": -0.14, "Sn": -0.34}, "charges_of_unlike_sites_e": {"Zn1": -0.11, "Zn2": -0.16}, "mean_basin_volumes_Å3": {"Sr": 19.7, "Pd": 24.1, "Zn": 19.0, "Sn": 28.1}}, "structure": {"cell": {"a": 4.594, "b": 4.653, "c": 10.28}, "sites": [["Sr", "2a", 0, 0, 0], ["Pd", "2b", 0, 0.5, 0.2496], ["Zn", "2a", 0, 0, 0.6399], ["Zn", "2b", 0, 0.5, 0.7403], ["Sn", "2a", 0, 0, 0.3752]], "relaxed_in": "r²SCAN", "starting_structure": "a calculated one from the Alexandria database"}, "ground_state": {"method": "r²SCAN", "program": "our DFT code", "energy_above_hull_meV_per_atom": 134, "magnetic_order": "none"}, "run_times": {"this_property": ["Our DFT code, r²SCAN single point with Bader charges (5 atoms, 864 k-points): 26 s on 4 vCPUs (AMD EPYC)."]}}